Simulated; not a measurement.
{"formula": "NaLiNb2O4", "space_group": "P-3m1", "property": "phonon spectrum", "method": {"name": "harmonic phonons by finite displacements in r²SCAN", "program": "The DFT code for the forces and phonopy 4.13 for the interpolation, with our own scripts for the force constants and sums", "known_error": "In our tests of r²SCAN on insulators without moments, the highest optical frequency at Γ, without any longitudinal shift, was typically 1.3% from the measured one (91 crystals) and the entropy at 298 K 1.2% (62), with nine in ten within about 6 and 4%, but one soft polar mode was 30% too low."}, "notes": ["The force constants are from frozen waves at 8 distinct wavevectors, on a superlattice that is at least 10 Å across.", "The LO–TO splitting is from Born charges and ε∞ found by perturbation theory with r²SCAN.", "The optical frequencies at Γ are without the shift of the longitudinal modes.", "The sums over the modes are given whether or not the crystal survives to each temperature, and leave out anharmonicity and thermal expansion.", "An instability between the calculated wavevectors could be missed, as could a weak one to a uniform strain.", "The Debye temperature is that of a Debye spectrum with the same mean frequency, and can lie far from the usual one, which rests on the sound waves.", "The dispersion's lines are in the reciprocal axes of the conventional cell, and run from Γ up to the wave that doubles the primitive cell. A point with * is interpolated, which is least sure for the lowest branches, and can make a real mode imaginary. At ζ = 0 the longitudinal modes have their shift for that direction.", "The remaining notes are on the crystal's structure and ground state.", "The gap in r²SCAN is typically 20 to 30% too narrow, by our tests."], "structure": {"cell": {"a": 2.93, "c": 10.978}, "sites": [["Na", "1a", 0, 0, 0], ["Li", "1b", 0, 0, 0.5], ["Nb", "2d", "1/3", "2/3", 0.2631], ["O", "2d", "1/3", "2/3", 0.6171], ["O", "2d", "1/3", "2/3", 0.8563]], "relaxed_in": "r²SCAN", "starting_structure": "a calculated one from the Open Quantum Materials Database"}, "values": {"has_imaginary_modes": false, "highest_frequency_cm-1": 719, "optical_frequencies_at_gamma_cm-1": [75, 75, 144, 183, 183, 214, 214, 310, 414, 414, 417, 417, 451, 451, 453, 453, 473, 623, 640, 671, 707], "highest_longitudinal_frequency_at_gamma_cm-1": 719, "frequencies_at_zone_boundary_cm-1": {"A": [46, 46, 55, 55, 95, 99, 186, 186, 213, 213, 343, 413, 413, 418, 418, 450, 450, 454, 454, 520, 647, 663, 711, 717], "M": [200, 239, 244, 248, 254, 259, 262, 304, 339, 357, 363, 393, 418, 429, 443, 446, 450, 480, 497, 498, 525, 530, 552, 567], "L": [200, 243, 245, 249, 250, 258, 259, 307, 333, 362, 363, 391, 419, 428, 444, 450, 451, 475, 492, 501, 525, 532, 555, 565]}, "dispersion_cm-1": {"(ζ, 0, 0)": {"ζ = 0": [0, 0, 0, 75, 75, 144, 183, 183, 214, 227, 310, 414, 417, 417, 419, 451, 451, 453, 473, 519, 623, 640, 671, 707], "ζ = 1/8*": [70, 83, 111, 133, 141, 153, 188, 215, 219, 257, 295, 401, 414, 418, 439, 443, 452, 455, 501, 508, 583, 618, 625, 670], "ζ = 1/4*": [144, 156, 160, 172, 203, 233, 241, 252, 266, 289, 315, 382, 416, 422, 451, 456, 460, 460, 489, 493, 539, 572, 606, 623], "ζ = 3/8*": [193, 212, 216, 223, 232, 249, 260, 293, 324, 332, 360, 379, 418, 427, 446, 453, 460, 475, 490, 496, 520, 544, 566, 589], "ζ = 1/2": [200, 239, 244, 248, 254, 259, 262, 304, 339, 357, 363, 393, 418, 429, 443, 446, 450, 480, 497, 498, 525, 530, 552, 567]}, "(ζ, ζ, 0)": {"ζ = 0": [0, 0, 0, 75, 75, 144, 183, 183, 214, 227, 310, 414, 417, 417, 419, 451, 451, 453, 473, 519, 623, 640, 671, 707], "ζ = 1/6": [159, 173, 186, 201, 215, 249, 256, 267, 283, 300, 320, 379, 421, 428, 455, 457, 462, 464, 483, 485, 530, 557, 597, 608], "ζ = 1/4*": [222, 232, 238, 256, 274, 276, 286, 295, 335, 337, 355, 371, 430, 445, 457, 458, 465, 467, 481, 483, 494, 528, 534, 567], "ζ = 1/3": [250, 259, 259, 264, 264, 319, 320, 320, 331, 349, 349, 365, 446, 446, 448, 466, 470, 470, 476, 478, 486, 486, 533, 533], "ζ = 1/2": [200, 239, 244, 248, 254, 259, 262, 304, 339, 357, 363, 393, 418, 429, 443, 446, 450, 480, 497, 498, 525, 530, 552, 567]}, "(0, 0, ζ)": {"ζ = 0": [0, 0, 0, 75, 75, 144, 183, 183, 214, 214, 339, 414, 414, 417, 417, 451, 451, 453, 453, 522, 640, 670, 707, 719], "ζ = 1/8*": [13, 13, 26, 73, 73, 141, 184, 184, 214, 214, 339, 414, 414, 417, 417, 451, 451, 453, 453, 522, 641, 670, 707, 719], "ζ = 1/4*": [26, 26, 51, 69, 69, 131, 184, 184, 213, 213, 341, 413, 413, 418, 418, 450, 450, 453, 453, 521, 643, 667, 709, 718], "ζ = 3/8*": [39, 39, 61, 61, 75, 116, 185, 185, 213, 213, 343, 413, 413, 418, 418, 450, 450, 454, 454, 520, 646, 664, 710, 717], "ζ = 1/2": [46, 46, 55, 55, 95, 99, 186, 186, 213, 213, 343, 413, 413, 418, 418, 450, 450, 454, 454, 520, 647, 663, 711, 717]}}, "density_of_states": {"bin_width_cm-1": 40, "percent_of_modes": [0, 0, 1, 3, 5, 9, 12, 8, 7, 5, 8, 18, 11, 7, 4, 2, 1, 0]}, "mean_frequency_cm-1": 377, "mean_frequency_by_element_cm-1": {"Na": 251, "Li": 326, "Nb": 286, "O": 466}, "debye_temperature_of_the_mean_frequency_K": 723, "widest_gap_cm-1": 0, "zero_point_energy_meV_per_atom": 70.0, "vibrational_free_energy_meV_per_atom": {"50 K": 70, "100 K": 69, "200 K": 64, "298 K": 52, "600 K": -22, "1000 K": -175}, "vibrational_entropy_J_per_K_mol_atoms": {"50 K": 0.3, "100 K": 2.2, "200 K": 8.7, "298 K": 15.4, "600 K": 30.3, "1000 K": 42.5}, "isochoric_heat_capacity_J_per_K_mol_atoms": {"50 K": 0.9, "100 K": 5.3, "200 K": 14.2, "298 K": 18.8, "600 K": 23.2, "1000 K": 24.3}, "isochoric_specific_heat_at_298_K_J_per_g_K": 0.538, "mean_on_site_force_constant_N_per_m": {"Na": 89, "Li": 46, "Nb": 526, "O": 214}, "rms_displacement_along_one_axis_at_298_K_Å": {"Na": 0.081, "Li": 0.116, "Nb": 0.045, "O": 0.063}, "rms_displacement_along_one_axis_at_0_K_Å": {"Na": 0.056, "Li": 0.089, "Nb": 0.028, "O": 0.05}, "rms_displacement_by_axis_at_298_K_Å": {"Na": {"c": 0.076, "perpendicular to c": 0.083}, "Li": {"c": 0.101, "perpendicular to c": 0.123}, "Nb": {"c": 0.049, "perpendicular to c": 0.044}, "O": {"c": 0.061, "perpendicular to c": 0.064}}}, "ground_state": {"method": "r²SCAN", "program": "dft", "energy_above_hull_meV_per_atom": 3, "magnetic_order": "none"}, "notes_on_the_results": {"notes": ["The zone's boundary is listed only where a wave doubles the cell. The softest mode there has 68% of its kinetic energy on Nb and 22% on O, and moves the atoms mostly perpendicular to c.", "The spectrum has no gap wider than 6 cm⁻¹."]}, "run_times": {"this_property": ["r²SCAN single point, 11 runs (8 atoms, 432 k-points): 12 to 42 s each on 4 vCPUs (Intel Xeon), summing to 6.7 min.", "r²SCAN single point, 43 runs: from 10 s (16 atoms, 216 k-points) to 81 s (48 atoms, 72 k-points) on 16 vCPUs, summing to 22 min.", "r²SCAN DFPT permittivity and Born charges with their ground state (8 atoms, 225 k-points, further k-points of its own for the field's response): 9 s on 16 vCPUs (Intel Xeon).", "phonopy, phonon spectrum and thermal properties from given force constants (8 atoms): 3 s on 4 vCPUs (Intel Xeon).", "phonopy, phonon density of states from given force constants (8 atoms): 2 s on 4 vCPUs (Intel Xeon).", "phonopy, phonon dispersion from given force constants (8 atoms): 1 s on 4 vCPUs (Intel Xeon).", "Together these used 6.2 vCPU-hours."]}}